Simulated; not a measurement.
{"formula": "Na4NiTeO6", "space_group": "P-1", "property": "orbital make-up of the electronic states", "method": {"name": "r²SCAN+U (U = 2.4 eV on Ni), with Löwdin's projections of the states", "program": "our DFT code", "known_error": "In our tests on eleven compounds of Cr to Ni, VASP's U, which acts on other orbitals than our DFT code's, gave the d states 1 to 9 points more of the valence edge, in one made the lowest empty state another band's, and moved the d states' centre up by up to 0.4 eV and the anion's p down by up to 0.6 in the five where those were compared, while another choice of orbitals often changes a share by 10 to 60% of itself."}, "notes": ["Our DFT code projects the states on free atoms' orbitals, made orthogonal by Löwdin's method, and our own script averages over energy, so counts and shares are approximate.", "A shell's centre is the mean energy of the middle 80% of its filled states, over all its element's atoms, and its marks are the means around their 10% and 90% points. Its count includes its share of the bonds, so a formally empty shell has one too.", "What a shell has below the lowest energy that is counted, as in the 2s bands of N, O and F, is left out, so its count can be short.", "Energies are from the valence-band top, and states are counted down to −12 eV, or −17 for Te 5s. A shell may have gaps between its marks, so its centre is a mean and needn't be a level. Weight in a distant band can pull a mark far out, and the centre too.", "The U lowers the filled states of the shell that it acts on and raises the empty ones, so these figures depend on its size.", "The shares of the highest filled and the lowest empty state are means over any states that are degenerate with them. Those within 0.3 eV can differ, since a flatter band nearby can outweigh that state.", "These states are calculated without spin–orbit coupling, which would split Te 5p.", "The remaining notes are on the crystal's structure and ground state.", "In our tests on oxides of divalent Mn or Ni, the gap in r²SCAN with a U was mostly too narrow, by up to 1.8 eV.", "r²SCAN+U can choose the wrong magnetic order, or give one to a crystal that really has none."], "caution": "Some of these results are doubtful; see the notes after them.", "values": {"filled_shells": {"Ni 3d": {"electrons_per_atom": 8.2, "centre_eV": -2.47, "lower_mark_eV": -4.9, "upper_mark_eV": -0.7}, "Te 5s": {"electrons_per_atom": 0.7, "centre_eV": -9.19, "lower_mark_eV": -9.3, "upper_mark_eV": -8.9}, "Te 5p": {"electrons_per_atom": 1.3, "centre_eV": -5.2, "lower_mark_eV": -5.6, "upper_mark_eV": -3.7}, "O 2p": {"electrons_per_atom": 5.2, "centre_eV": -2.33, "lower_mark_eV": -5.2, "upper_mark_eV": -0.7}}, "shares_within_0.3_eV_of_the_valence_band_top_percent": {"O 2p": 79, "Ni 3d": 19, "the rest": 2}, "shares_within_0.3_eV_of_the_conduction_band_bottom_percent": {"O 2p": 27, "Te 5s": 14, "Ni 3d": 1, "the rest": 58}, "shares_of_the_highest_filled_state_percent": {"O 2p": 79, "Ni 3d": 20, "the rest": 1}, "shares_of_the_lowest_empty_state_percent": {"O 2p": 23, "Te 5s": 12, "Ni 3d": 1, "the rest": 64}, "other_spins_edge_below_the_valence_band_top_eV": 0.49, "other_spins_edge_above_the_conduction_band_bottom_eV": 0.07, "top_and_bottom_have_opposite_spins": false}, "structure": {"cell": {"a": 5.4, "b": 5.638, "c": 9.531, "alpha": 73.18, "beta": 89.73, "gamma": 80.6}, "sites": [["Na", "1a", 0, 0, 0], ["Na", "1f", 0.5, 0, 0.5], ["Na", "2i", 0.0072, 0.9938, 0.6568], ["Na", "2i", 0.2479, 0.4964, 0.9198], ["Na", "2i", 0.4802, 0.9944, 0.8307], ["Ni", "2i", 0.2499, 0.4973, 0.5827], ["Te", "2i", 0.2519, 0.5064, 0.2559], ["O", "2i", 0.0826, 0.287, 0.7678], ["O", "2i", 0.1272, 0.3041, 0.4441], ["O", "2i", 0.152, 0.288, 0.156], ["O", "2i", 0.3546, 0.7255, 0.08], ["O", "2i", 0.3747, 0.699, 0.3786], ["O", "2i", 0.4129, 0.7003, 0.6995]], "relaxed_in": "r²SCAN+U (U = 2.4 eV on Ni)", "starting_structure": "a measured one from the Crystallography Open Database"}, "ground_state": {"method": "r²SCAN+U", "program": "our DFT code", "energy_above_hull_meV_per_atom": 0, "magnetic_order": "ferromagnetic", "kind_of_order_is_decided_in_this_method": false}, "notes_on_the_results": {"notes": ["The rest of the states lies in shells that aren't named, such as most elements' outer s, or in no orbital, as between the atoms. At the conduction-band bottom it is so large that the named shells are a poor description. Most metals' empty p shells aren't projected on, so their neighbours' counts and shares take in part of that weight.", "The remaining notes are on the crystal's structure and ground state.", "The magnetic order is undecided, since the lowest states are too close to rank with confidence.", "The gap depends on the order: in r²SCAN+U and on the same k-points, another state, with opposed spins and no net moment, has a gap that is 0.07 eV wider."]}, "run_times": {"this_property": ["Our DFT code, r²SCAN+U single point with density of states (24 atoms, 75 k-points, 726-point k-mesh for the density of states, spin-polarised): 3.4 min on 16 vCPUs (AMD EPYC)."]}}